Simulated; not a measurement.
{"subject": "A step of wet etching: the Ge–Si bond of Ge(SiH₃)₂(OH)–SiH₃, attacked in water by H₂O₂ with HCl, as an oxidant, with 3 further water molecules", "context": "The cluster is a free molecule that stands for one site of SiGe, with no lattice to hold it. The etchant is met in the SC-2 clean. Clusters and etchants are crossed systematically, so this needn't be a workable etch, and one step's rate isn't a film's etch rate.", "cluster_smiles": "[OH][Ge:1]([SiH3])([SiH3])[SiH3:2]", "etchant_smiles": "[OH:3][OH:4].Cl", "numbered_atoms": "1 is the centre, 2 leaves it, and 3 or an atom like it attacks, and parts from 4. Protons on N, O, S and halogens are free to move, so the names are of the starting forms.", "total_charge": 0, "method": {"search": "A learned potential (OrbMol-v2), with a correction for the solvent that we fitted to DFT, searched at random for the complexes, intermediates and saddles, with protons passing directly or by way of the other molecules. It kept only paths on which the named etchant breaks the named bond, though a water may bind the centre too, and which leave the cluster's other bonds whole. So an attack by another of the molecules, on another bond or on a capping group may be faster. Most of that search ran on a quicker network that we taught to copy the potential, which then refined the lowest. A further search sought only a 1,2-shift, in which the oxidant's O binds one end of the bond, and the other end moves on to it as the oxidant splits. All structures are closed shells, so no path by way of radicals, or of the solid's own electrons and holes, was searched.", "structures_and_vibrations": "B3LYP-D4 in PySCF, in a C-PCM continuum of water with SMD's radii (but at least 2 Å for metals), then converged the lowest candidates, followed each saddle downhill to both its ends by relaxations in short steps, and gave the vibrations, by differences of its forces. Its basis is def2-SVP on H to F, and def2-TZVP on heavier atoms without the main groups' f functions, with diffuse functions on N, chalcogens and halogens. Every structure, vibration and energy here is from DFT or beyond. ", "energies": "Final energies are single points by PySCF, in the def2-TZVPD basis with density fitting, in SMD's continuum of water at 25 °C, with SMD18's radii for Br and I and at least 2 Å for each metal. Elements past Kr have def2's scalar-relativistic core potentials, and there is no other relativity, no spin–orbit coupling and no counterpoise correction. The second continuum is C-PCM, with 1.2 times the van der Waals radii (1.32 Å for H, and at least 2.4 Å for metals) and no surface tensions. The values in a vacuum are on the same structures. There most ions with two or more negative charges don't bind their last electrons, which only the basis holds in. CCSD(T) is a composite estimate of its basis limit in a vacuum, with ωB97M-V's solvation energy added: Hartree–Fock in quadruple zeta, MP2's correlation extrapolated from triple and quadruple zeta (both by PySCF), and Psi4's DLPNO-CCSD(T) less its local MP2 in triple zeta, with its normal cut-offs, but for a tight one on pairs and looser ones on triples. The bases are jun-cc-pV(n+d)Z for H, B to F and Al to Cl, cc-pwCVnZ for the d block, and aug-cc-pwCVnZ less its highest diffuse shell for the heavier p block, with core potentials from Cu on. The d block's outer cores and the heavier p block's d shells are correlated, and other cores are frozen. On 14 small reactions of ours, the local approximation was 0.014 eV (0.6% of their mean size) from canonical CCSD(T) on average, and at most 0.04 eV (3%), and bound every complex a little too weakly.", "charges_and_bond_orders": "Charges, Wiberg's bond orders (both in intrinsic atomic orbitals) and frontier levels are ωB97M-V's in SMD. Atoms are numbered by their lines in that point's own structure, and angles are in degrees.", "free_energies": "A free energy adds to each method's energy the zero-point and thermal terms of a rigid rotor and harmonic oscillator, with Grimme's free-rotor entropy for soft modes, at 1 mol/L. Each state is the lowest arrangement that was found for it, with no symmetry number or entropy of conformers, so values are for one bond. Changes of conformer and of hydrogen bonds, the moves of protons away from an intermediate's centre or within the reactants' and products' complexes, and a metal's uptake of water are all taken to be fast.", "barriers_and_rates": "The barrier is the largest rise in free energy along the path, from the separate reactants, their complex, or any intermediate that is reached before that rise's top. B3LYP-D4, with estimated thermal terms, judges which minima off the path are so reached. But where such a minimum seemed deep enough to raise the barrier, and its way in lay within about 30 kJ/mol of that top, ωB97M-V at 25 °C settles it for all methods. Every method's barrier is along the path that is lowest by ωB97M-V, which needn't be its own lowest. Rates are Eyring's, with no tunnelling or recrossing. The continuum is that of pure water at 25 °C at every temperature, which is a rough stand-in for a hot or concentrated bath, and its own entropy is counted in the energy. Bringing molecules together costs a gas's entropy here, so a barrier from the separate reactants probably grows too fast with temperature, by roughly 15 kJ/mol in 100 K, and these rates give no reliable activation energy."}, "known_errors": "These calculations missed their check against measurements, in every method. On 31 measured rates of molecules in water, ωB97M-V's barriers are 13 kJ/mol (17%) off on average, which is over a hundredfold in rate. It orders 49 of 53 clearly different pairs of molecules' rates rightly, but its differences are about as far off as the measured ones are large. Against 19 etch rates of Si, Ge and their compounds, each taken as one site's barrier, it's 27 kJ/mol (30%) off, and orders only 16 of 21 clear pairs rightly, so it doesn't predict selectivities. Its 22 activation energies are 30 kJ/mol (51%) too low on average. No molecule tested an oxidation, fluoride's attack on Si, or any bond of Si or Ge but Si–O, and nothing tested HfO₂, ZrO₂, a low-k film or any III–V compound but AlN. For bonds of Ge, ωB97M-V rightly makes SiGe slower than Si in TMAH, but with a barrier 40 kJ/mol (46%) too high. That of Ge in H₂O₂ is 57 (83%) too high, which wrongly makes it slower than Si there, though it really etches far faster. In our oxidations by peroxides, ωB97M-V is on average 14 kJ/mol (about 12% of the barrier) above CCSD(T) at 100 highest saddles whose O–O is over 1.7 Å, by up to 49, but on average level with it at 292 shorter ones. So a barrier with a long O–O is probably too high, and its choice between two mechanisms with unlike O–O lengths is unreliable. The products' complex is the lowest oxidised form that was found, which may lie further steps beyond the last saddle. In our own tests, three new searches in place of the one, with an earlier and less thorough way of following them up, moved 102 barriers by 4 kJ/mol (6%) on average, 13 of them by over 10, and by at most 26. Converging and vibrating the structures again in a triple-zeta basis on every atom moved 21 smaller cases' barriers by 1.2 kJ/mol (1.4%) on average, and by at most 4. The forces leave out the grid's response. Adding it, on a finer grid, moved 34 structures' free energies by 0.3 kJ/mol on average (0.4% of a typical barrier), and by at most 3.", "separate_reactants": {"about": "The zero of every level is the cluster alone at 1 mol/L, and the etchant together with its waters at 1 mol/L, each in the continuum. That leaves out the coming together of Cl⁻, H₃O⁺ and H₂O₂ from a dilute bath, whose free energy is +42 kJ/mol by ωB97M-V at 1 mol/L, from three waters round each.", "cluster": {"centre": "Ge2", "centre's_charge": 0.33, "centre's_neighbours": [{"atoms": "Ge2–Si5", "group": "SiH₃, which leaves", "length_ang": 2.404, "bond_order": 0.96, "charge": 0.42}, {"atoms": "Ge2–O1", "group": "OH", "length_ang": 1.852, "bond_order": 0.73, "charge": -0.89, "hydrogen_bonds_accepted": 0, "angle_from_the_leaving_atom": 107}, {"atoms": "Ge2–Si3", "group": "SiH₃", "length_ang": 2.396, "bond_order": 0.97, "charge": 0.44, "angle_from_the_leaving_atom": 113}, {"atoms": "Ge2–Si4", "group": "SiH₃", "length_ang": 2.404, "bond_order": 0.96, "charge": 0.42, "angle_from_the_leaving_atom": 113}], "highest_filled_eV": -9.252, "lowest_empty_eV": 0.746}, "etchant_with_its_waters": {"molecules": "H₂O₂ + Cl⁻ + H₃O⁺ + 2 H₂O", "highest_filled_eV": -9.955}}, "mechanism": "oxidation in several steps", "lowest_path_found": [{"point": "the reactants' complex", "molecules": "GeSi₃H₁₁O⁺ + H₂O₂ + Cl⁻ + 3 H₂O", "free_energy_at_25_C_kJ_per_mol": {"ωB97M-V": 7.4, "PBE0-D3(BJ)": 4.9, "r²SCAN-D4": 8.0, "LC-ωPBE-D3(BJ)": 6.7, "ωB97M-V in C-PCM": 9.3}, "energy_without_thermal_terms_by_ωB97M-V_kJ_per_mol": -47.6, "centre": "Ge2", "centre's_charge": 0.26, "centre's_neighbours": [{"atoms": "Ge2–Si5", "group": "SiH₃, which leaves", "length_ang": 2.402, "bond_order": 0.97, "charge": 0.47}, {"atoms": "Ge2–O1", "group": "OH₂", "length_ang": 1.938, "bond_order": 0.59, "charge": -0.68, "hydrogen_bonds_accepted": 0, "angle_from_the_leaving_atom": 102}, {"atoms": "Ge2–Si3", "group": "SiH₃", "length_ang": 2.401, "bond_order": 0.97, "charge": 0.47, "angle_from_the_leaving_atom": 115}, {"atoms": "Ge2–Si4", "group": "SiH₃", "length_ang": 2.404, "bond_order": 0.97, "charge": 0.46, "angle_from_the_leaving_atom": 116}]}, {"point": "saddle 1", "what": "Between the two ends of its descents, Si5–O6 forms and H30 moves from O6 to O11.", "unstable_mode_per_cm": "46i", "that_mode_mostly_changes": ["O6–H30", "Si5–O6"], "free_energy_at_25_C_kJ_per_mol": {"ωB97M-V": 73.4, "PBE0-D3(BJ)": 71.0, "r²SCAN-D4": 64.7, "LC-ωPBE-D3(BJ)": 78.7, "ωB97M-V in C-PCM": 77.3}, "energy_without_thermal_terms_by_ωB97M-V_kJ_per_mol": 10.2, "centre": "Ge2", "centre's_charge": 0.2, "centre's_neighbours": [{"atoms": "Ge2–Si5", "group": "SiH₃(O), which leaves", "length_ang": 2.401, "bond_order": 0.9, "charge": 0.58}, {"atoms": "Ge2–O1", "group": "OH₂", "length_ang": 1.975, "bond_order": 0.54, "charge": -0.67, "hydrogen_bonds_accepted": 0, "angle_from_the_leaving_atom": 118}, {"atoms": "Ge2–Si3", "group": "SiH₃", "length_ang": 2.406, "bond_order": 0.98, "charge": 0.46, "angle_from_the_leaving_atom": 115}, {"atoms": "Ge2–Si4", "group": "SiH₃", "length_ang": 2.405, "bond_order": 0.98, "charge": 0.45, "angle_from_the_leaving_atom": 111}], "other_changing_bonds": [{"atoms": "Si5–O6", "length_ang": 2.005, "bond_order": 0.29}, {"atoms": "O6–H30", "length_ang": 1.383, "bond_order": 0.28}, {"atoms": "O11–H30", "length_ang": 1.088, "bond_order": 0.56}]}, {"point": "intermediate 1", "what": "an intermediate with the bond whole", "molecules": "GeSi₃H₁₂O₃ + Cl⁻ + H₃O⁺ + 2 H₂O", "free_energy_at_25_C_kJ_per_mol": {"ωB97M-V": 61.9, "PBE0-D3(BJ)": 59.0, "r²SCAN-D4": 54.5, "LC-ωPBE-D3(BJ)": 65.7, "ωB97M-V in C-PCM": 54.6}, "energy_without_thermal_terms_by_ωB97M-V_kJ_per_mol": 2.3, "centre": "Ge2", "centre's_charge": 0.21, "centre's_neighbours": [{"atoms": "Ge2–Si5", "group": "SiH₃(O), which leaves", "length_ang": 2.395, "bond_order": 0.92, "charge": 0.59}, {"atoms": "Ge2–O1", "group": "OH₂", "length_ang": 1.972, "bond_order": 0.53, "charge": -0.67, "hydrogen_bonds_accepted": 0, "angle_from_the_leaving_atom": 117}, {"atoms": "Ge2–Si3", "group": "SiH₃", "length_ang": 2.404, "bond_order": 0.98, "charge": 0.45, "angle_from_the_leaving_atom": 112}, {"atoms": "Ge2–Si4", "group": "SiH₃", "length_ang": 2.402, "bond_order": 0.98, "charge": 0.45, "angle_from_the_leaving_atom": 117}]}, {"point": "saddle 2", "what": "Between the two ends of its descents, Ge2–Si5 breaks.", "unstable_mode_per_cm": "136i", "that_mode_mostly_changes": ["Ge2–Si5"], "free_energy_at_25_C_kJ_per_mol": {"ωB97M-V": 81.9, "PBE0-D3(BJ)": 80.4, "r²SCAN-D4": 68.8, "LC-ωPBE-D3(BJ)": 100.8, "ωB97M-V in C-PCM": 80.7}, "energy_without_thermal_terms_by_ωB97M-V_kJ_per_mol": 25.2, "centre": "Ge2", "centre's_charge": 0.08, "centre's_neighbours": [{"atoms": "Ge2–Si5", "group": "SiH₃(O), which leaves", "length_ang": 2.575, "bond_order": 0.6, "charge": 0.78}, {"atoms": "Ge2–O1", "group": "OH₂", "length_ang": 2.051, "bond_order": 0.47, "charge": -0.67, "hydrogen_bonds_accepted": 0, "angle_from_the_leaving_atom": 135}, {"atoms": "Ge2–Si3", "group": "SiH₃", "length_ang": 2.424, "bond_order": 0.99, "charge": 0.41, "angle_from_the_leaving_atom": 114}, {"atoms": "Ge2–Si4", "group": "SiH₃", "length_ang": 2.426, "bond_order": 0.98, "charge": 0.41, "angle_from_the_leaving_atom": 109}]}, {"point": "intermediate 2", "what": "an intermediate with the bond broken and nothing in its place", "molecules": "GeSi₂H₈O + SiH₄O₂ + Cl⁻ + H₃O⁺ + 2 H₂O", "free_energy_at_25_C_kJ_per_mol": {"ωB97M-V": 40.7, "PBE0-D3(BJ)": 51.8, "r²SCAN-D4": 48.8, "LC-ωPBE-D3(BJ)": 69.7, "ωB97M-V in C-PCM": 41.5}, "energy_without_thermal_terms_by_ωB97M-V_kJ_per_mol": -16.3, "centre": "Ge2", "centre's_charge": -0.08, "centre's_neighbours": [{"atoms": "Ge2–Si5", "group": "SiH₃(O), which leaves", "length_ang": 4.212, "bond_order": 0, "charge": 1.01}, {"atoms": "Ge2–O1", "group": "OH₂", "length_ang": 2.145, "bond_order": 0.44, "charge": -0.67, "hydrogen_bonds_accepted": 0, "angle_from_the_leaving_atom": 108}, {"atoms": "Ge2–Si3", "group": "SiH₃", "length_ang": 2.457, "bond_order": 1.01, "charge": 0.37, "angle_from_the_leaving_atom": 160}, {"atoms": "Ge2–Si4", "group": "SiH₃", "length_ang": 2.457, "bond_order": 1.01, "charge": 0.36, "angle_from_the_leaving_atom": 79}]}, {"point": "saddle 3", "what": "Between the two ends of its descents, Ge2–O6 forms, O6–O7 breaks, H24 moves from O11 to O7 and H26 moves from O9 to O11.", "unstable_mode_per_cm": "227i", "that_mode_mostly_changes": ["O6–O7", "Ge2–O6"], "free_energy_at_25_C_kJ_per_mol": {"ωB97M-V": 81.6, "PBE0-D3(BJ)": 81.2, "r²SCAN-D4": 58.8, "LC-ωPBE-D3(BJ)": 116.6, "ωB97M-V in C-PCM": 79.8}, "energy_without_thermal_terms_by_ωB97M-V_kJ_per_mol": 24.2, "centre": "Ge2", "centre's_charge": 0.06, "centre's_neighbours": [{"atoms": "Ge2–Si5", "group": "SiH₃(O), which leaves", "length_ang": 3.052, "bond_order": 0.21, "charge": 0.91}, {"atoms": "Ge2–O1", "group": "OH₂", "length_ang": 2.078, "bond_order": 0.46, "charge": -0.67, "hydrogen_bonds_accepted": 0, "angle_from_the_leaving_atom": 108}, {"atoms": "Ge2–Si3", "group": "SiH₃", "length_ang": 2.436, "bond_order": 1.0, "charge": 0.38, "angle_from_the_leaving_atom": 121}, {"atoms": "Ge2–Si4", "group": "SiH₃", "length_ang": 2.448, "bond_order": 0.97, "charge": 0.36, "angle_from_the_leaving_atom": 134}, {"atoms": "Ge2–O6", "group": "O(O)(Si)", "length_ang": 2.595, "bond_order": 0.14, "charge": -0.56, "hydrogen_bonds_accepted": 0, "angle_from_the_leaving_atom": 34}], "other_changing_bonds": [{"atoms": "O6–O7", "length_ang": 1.571, "bond_order": 0.89}, {"atoms": "O9–H26", "length_ang": 1.057, "bond_order": 0.6}, {"atoms": "O11–H26", "length_ang": 1.452, "bond_order": 0.23}], "other_imaginary_modes_counted_as_real_per_cm": ["14i"]}, {"point": "the products' complex", "molecules": "GeSi₃H₁₀O₂ + H₃O⁺ + Cl⁻ + 3 H₂O", "free_energy_at_25_C_kJ_per_mol": {"ωB97M-V": -442.2, "PBE0-D3(BJ)": -424.9, "r²SCAN-D4": -436.3, "LC-ωPBE-D3(BJ)": -437.1, "ωB97M-V in C-PCM": -445.7}, "energy_without_thermal_terms_by_ωB97M-V_kJ_per_mol": -506.7, "centre": "Ge2", "centre's_charge": 0.82, "centre's_neighbours": [{"atoms": "Ge2–Si5", "group": "SiH₃(O), which leaves", "length_ang": 3.221, "bond_order": 0, "charge": 1.01}, {"atoms": "Ge2–O1", "group": "OH", "length_ang": 1.823, "bond_order": 0.76, "charge": -0.83, "hydrogen_bonds_accepted": 1}, {"atoms": "Ge2–Si3", "group": "SiH₃", "length_ang": 2.405, "bond_order": 0.94, "charge": 0.44}, {"atoms": "Ge2–Si4", "group": "SiH₃", "length_ang": 2.406, "bond_order": 0.94, "charge": 0.43}, {"atoms": "Ge2–O6", "group": "O(Si)", "length_ang": 1.844, "bond_order": 0.67, "charge": -0.96, "hydrogen_bonds_accepted": 1}]}], "barrier": {"at_25_C_kJ_per_mol": {"ωB97M-V": 81.9, "PBE0-D3(BJ)": 81.2, "r²SCAN-D4": 68.8, "LC-ωPBE-D3(BJ)": 116.6, "ωB97M-V in C-PCM": 80.7}, "range_over_the_methods_kJ_per_mol": 47.8, "that_range_as_percent_of_ωB97M-V's_barrier": 58, "by_ωB97M-V_it_runs": "from the separate reactants to saddle 2", "its_parts_by_ωB97M-V_kJ_per_mol": {"energy_in_a_vacuum": 53.6, "the_continuum": -28.3, "zero_point_energy": 2.8, "thermal_enthalpy": 0.3, "minus_T_times_entropy": 53.6}, "the_same_rise_by_the_structures'_B3LYP-D4_kJ_per_mol": 77.3}, "rates": [{"celsius": 25, "barrier_by_ωB97M-V_kJ_per_mol": 81.9, "log10_of_the_rate_per_second_with_1_mol_per_L_of_etchant_with_its_parts_together": {"ωB97M-V": -1.6, "PBE0-D3(BJ)": -1.4, "r²SCAN-D4": 0.7, "LC-ωPBE-D3(BJ)": -7.6, "ωB97M-V in C-PCM": -1.3}}, {"celsius": 80, "barrier_by_ωB97M-V_kJ_per_mol": 92.4, "log10_of_the_rate_per_second_with_1_mol_per_L_of_etchant_with_its_parts_together": {"ωB97M-V": -0.8, "PBE0-D3(BJ)": -0.7, "r²SCAN-D4": 1.1, "LC-ωPBE-D3(BJ)": -5.9, "ωB97M-V in C-PCM": -0.6}}], "another_path": {"mechanism": "oxidation in several steps", "points": ["the reactants' complex", "saddle 1", "intermediate 1", {"point": "saddle 4", "what": "Between the two ends of its descents, Ge2–O6 forms, Ge2–Si5 breaks, O6–O7 breaks, H26 moves from O9 to O11 and H29 moves from O11 to O7.", "unstable_mode_per_cm": "213i", "that_mode_mostly_changes": ["O6–O7", "Ge2–O6"], "free_energy_at_25_C_kJ_per_mol": {"ωB97M-V": 88.1, "PBE0-D3(BJ)": 81.5, "r²SCAN-D4": 61.3, "LC-ωPBE-D3(BJ)": 114.2, "ωB97M-V in C-PCM": 88.1}, "energy_without_thermal_terms_by_ωB97M-V_kJ_per_mol": 31.2, "centre": "Ge2", "centre's_charge": 0.12, "centre's_neighbours": [{"atoms": "Ge2–Si5", "group": "SiH₃(O), which leaves", "length_ang": 2.747, "bond_order": 0.42, "charge": 0.84}, {"atoms": "Ge2–O1", "group": "OH₂", "length_ang": 2.036, "bond_order": 0.5, "charge": -0.67, "hydrogen_bonds_accepted": 0, "angle_from_the_leaving_atom": 110}, {"atoms": "Ge2–Si3", "group": "SiH₃", "length_ang": 2.425, "bond_order": 0.99, "charge": 0.41, "angle_from_the_leaving_atom": 131}, {"atoms": "Ge2–Si4", "group": "SiH₃", "length_ang": 2.433, "bond_order": 0.97, "charge": 0.39, "angle_from_the_leaving_atom": 115}, {"atoms": "Ge2–O6", "group": "O(O)(Si)", "length_ang": 2.688, "bond_order": 0.13, "charge": -0.56, "hydrogen_bonds_accepted": 0, "angle_from_the_leaving_atom": 37}], "other_changing_bonds": [{"atoms": "O6–O7", "length_ang": 1.568, "bond_order": 0.88}, {"atoms": "O9–H26", "length_ang": 1.062, "bond_order": 0.58}, {"atoms": "O11–H26", "length_ang": 1.429, "bond_order": 0.25}]}, "the products' complex"], "barrier_at_25_C_kJ_per_mol": {"ωB97M-V": 88.1, "PBE0-D3(BJ)": 81.5, "r²SCAN-D4": 64.7, "LC-ωPBE-D3(BJ)": 114.2, "ωB97M-V in C-PCM": 88.1}}, "other_minima": [{"point": "intermediate 3", "what": "an adduct", "molecules": "GeSi₃H₁₃O₂⁺ + H₂O₂ + Cl⁻ + 2 H₂O", "free_energy_at_25_C_kJ_per_mol": {"ωB97M-V": 6.2, "PBE0-D3(BJ)": 20.4, "r²SCAN-D4": 22.0, "LC-ωPBE-D3(BJ)": 10.4, "ωB97M-V in C-PCM": 3.7}, "energy_without_thermal_terms_by_ωB97M-V_kJ_per_mol": -51.3, "centre": "Ge2", "centre's_charge": 0.25, "centre's_neighbours": [{"atoms": "Ge2–Si5", "group": "SiH₃, which leaves", "length_ang": 2.399, "bond_order": 0.96, "charge": 0.46}, {"atoms": "Ge2–O1", "group": "OH₂", "length_ang": 2.051, "bond_order": 0.45, "charge": -0.7, "hydrogen_bonds_accepted": 0, "angle_from_the_leaving_atom": 97}, {"atoms": "Ge2–Si3", "group": "SiH₃", "length_ang": 2.395, "bond_order": 0.97, "charge": 0.48, "angle_from_the_leaving_atom": 129}, {"atoms": "Ge2–Si4", "group": "SiH₃", "length_ang": 2.401, "bond_order": 0.97, "charge": 0.46, "angle_from_the_leaving_atom": 114}, {"atoms": "Ge2–O11", "group": "OH₂", "length_ang": 2.505, "bond_order": 0.17, "charge": -0.75, "hydrogen_bonds_accepted": 0, "angle_from_the_leaving_atom": 83}]}], "net_reaction": {"about": "That bond's reaction with the neutral reagent, between separate molecules in the continuum with no explicit water, each at 1 mol/L but for water, which is pure. The path's own products may differ from these, as by taking up water. Against eight measured equilibria, ωB97M-V's net reactions are 28 kJ/mol (109%) too favourable for the four in which HF replaces a borate's OH, and 6 (47%) off on average for the rest.", "smiles": "OO + [OH][Ge]([SiH3])([SiH3])[SiH3] >> O + [OH][Ge]([SiH3])([SiH3])[O][SiH3]", "free_energy_at_25_C_kJ_per_mol": {"ωB97M-V": -440.7, "PBE0-D3(BJ)": -417.7, "r²SCAN-D4": -430.6, "LC-ωPBE-D3(BJ)": -433.0, "CCSD(T)": -446.9, "ωB97M-V in C-PCM": -440.9}, "energy_without_thermal_terms_by_ωB97M-V_kJ_per_mol": -456.0}, "other_saddles_or_held_points": {"about": "These are the structures' own B3LYP-D4 energies, with no thermal terms, above the reactants' complex. None is on the paths above.", "list": [{"between": ["the reactants' complex", "intermediate 3"], "is_a_saddle": false, "energy_kJ_per_mol": 26.9, "changing_bonds_ang": ["Ge–O 3.46"]}, {"between": ["the reactants' complex", "intermediate 2"], "is_a_saddle": true, "energy_kJ_per_mol": 78.4, "changing_bonds_ang": ["Ge–Si 2.60", "Si–O 1.80", "O–H 1.40", "O–H 1.07"]}, {"between": ["the reactants' complex", "the products' complex"], "is_a_saddle": true, "energy_kJ_per_mol": 90.7, "changing_bonds_ang": ["O–H 1.03", "Ge–Si 2.53", "Ge–O 2.60", "Si–O 1.92", "O–O 1.69", "O–H 1.05", "O–H 1.48", "O–H 1.55"]}, {"between": ["intermediate 1", "an adduct"], "is_a_saddle": true, "energy_kJ_per_mol": 114.0, "changing_bonds_ang": ["Ge–O 2.81", "Si–O 1.84", "O–H 1.83", "O–H 1.05", "O–H 1.48"]}]}, "starts_in_the_search": 19422, "series": ["Ge–SiH₃, with OH or SiH₃ on the centre, in which what changes is the number of SiH₃ groups on the centre", "Ge(OH)–SiH₃, with SiH₃ or GeH₃ on the centre, in which what changes is the number of GeH₃ groups on the centre", "M(OH) with three M′H₃ groups, one of which leaves, in which what changes is the elements M and M′", "Ge(SiH₃)₂(OH)–SiH₃ with each etchant"], "structures_ang": {"the separate cluster": ["O 1.787 0.954 -0.810", "Ge 0.280 0.121 -0.129", "Si 0.754 -2.191 -0.544", "Si 0.159 0.656 2.212", "Si -1.613 0.937 -1.366", "H 1.730 1.917 -0.717", "H 2.006 -2.586 0.151", "H -0.370 -3.017 -0.034", "H 0.911 -2.425 -2.002", "H 1.381 0.179 2.909", "H 0.044 2.127 2.390", "H -1.032 0.000 2.812", "H -1.741 2.407 -1.185", "H -2.851 0.278 -0.875", "H -1.443 0.642 -2.812"], "the reactants' complex": ["O -0.180 -0.251 -0.882", "Ge 1.022 1.262 -1.030", "Si -0.088 2.547 -2.727", "Si 1.004 2.225 1.173", "Si 3.071 0.214 -1.720", "O 0.891 -2.066 0.596", "O 0.372 -3.391 0.390", "Cl -2.928 -1.136 2.582", "O -2.234 -2.915 0.083", "O 0.136 -1.484 3.043", "O -2.458 0.486 -0.015", "H 0.188 -1.006 -0.300", "H 0.712 3.773 -2.966", "H -0.180 1.745 -3.972", "H -1.446 2.910 -2.254", "H 1.938 3.379 1.180", "H 1.445 1.207 2.158", "H -0.370 2.681 1.497", "H 3.994 1.296 -2.144", "H 3.661 -0.545 -0.592", "H 2.787 -0.693 -2.858", "H 0.645 -1.852 1.553", "H -0.607 -3.227 0.242", "H -2.636 0.052 0.858", "H -2.501 -2.382 0.870", "H -2.383 -2.325 -0.673", "H -0.836 -1.325 2.955", "H 0.509 -0.626 3.303", "H -1.112 0.011 -0.522", "H -2.416 1.437 0.173"], "saddle 1": ["O 1.320 -0.274 0.712", "Ge -0.137 -1.494 0.173", "Si 0.895 -2.720 -1.622", "Si -0.233 -2.803 2.188", "Si -2.278 -0.550 -0.366", "O -1.565 1.270 0.083", "O -2.623 2.261 0.081", "Cl 1.357 4.241 1.045", "O 2.308 0.923 -1.468", "O 0.239 1.531 2.154", "O 0.212 2.511 -1.096", "H 1.763 0.168 -0.066", "H 2.134 -3.384 -1.144", "H 1.231 -1.804 -2.742", "H -0.070 -3.745 -2.089", "H -0.461 -1.902 3.346", "H 1.038 -3.545 2.388", "H -1.356 -3.770 2.088", "H -2.621 -2.032 -0.660", "H -2.605 -0.015 -1.716", "H -3.274 -0.339 0.715", "H 0.976 1.910 -1.337", "H -2.849 2.346 -0.865", "H 0.969 0.477 1.331", "H 2.374 0.376 -2.268", "H 3.157 1.391 -1.396", "H 0.643 2.405 1.932", "H -0.579 1.507 1.603", "H 0.584 3.150 -0.400", "H -0.550 1.911 -0.603"], "intermediate 1": ["O -0.138 0.630 1.283", "Ge 1.138 1.201 -0.108", "Si 0.670 3.559 -0.113", "Si 3.174 0.697 1.061", "Si 0.889 0.240 -2.288", "O 0.350 -2.256 -0.986", "O -0.323 -1.222 -1.737", "Cl -2.749 1.768 0.460", "O -2.866 -2.580 1.134", "O -0.252 -1.927 1.609", "O -2.605 -0.944 -0.856", "H -0.187 -0.373 1.456", "H 1.942 4.291 -0.353", "H -0.290 3.910 -1.188", "H 0.123 3.969 1.205", "H 3.161 -0.729 1.475", "H 3.327 1.552 2.266", "H 4.319 0.931 0.144", "H 1.791 1.432 -2.713", "H 1.823 -0.831 -2.726", "H -0.309 0.643 -3.078", "H 0.158 -3.059 -1.501", "H -1.582 -1.064 -1.218", "H -2.685 -0.024 -0.460", "H -1.974 -2.431 1.526", "H -3.499 -2.257 1.795", "H 0.024 -2.189 0.693", "H 0.400 -2.308 2.217", "H -2.758 -1.598 -0.086", "H -1.070 0.967 1.086"], "saddle 2": ["O -0.595 0.960 -1.315", "Ge -0.906 -0.896 -0.498", "Si -0.511 -2.132 -2.545", "Si -3.316 -0.635 -0.387", "Si -0.108 -2.105 1.630", "O 1.318 -1.074 1.367", "O 2.418 -1.303 2.340", "Cl 2.050 1.074 -2.668", "O 1.364 1.497 1.594", "O 3.155 2.203 -0.036", "O -0.854 2.649 0.755", "H -0.677 1.673 -0.627", "H -1.349 -3.363 -2.569", "H 0.909 -2.550 -2.679", "H -0.872 -1.309 -3.730", "H -3.945 -1.777 0.327", "H -3.944 -0.533 -1.733", "H -3.640 0.611 0.362", "H -1.030 -3.030 0.833", "H 0.682 -3.172 2.324", "H -0.986 -1.462 2.642", "H 0.501 1.941 1.332", "H 3.067 -1.769 1.782", "H -0.811 3.614 0.647", "H 1.261 0.491 1.468", "H 2.102 1.818 0.928", "H 3.230 3.168 -0.115", "H 2.847 1.885 -0.927", "H -1.672 2.473 1.250", "H 0.312 1.053 -1.753"], "intermediate 2": ["O 0.118 1.321 1.162", "Ge 1.278 0.444 -0.414", "Si 2.548 2.529 -0.692", "Si 2.854 -0.451 1.244", "Si 0.360 -3.665 -0.543", "O -1.166 -2.934 -0.688", "O -1.938 -3.258 0.497", "Cl -2.034 -0.678 2.163", "O -2.980 0.782 -0.317", "O -1.609 3.024 -0.071", "O -1.640 -0.533 -1.951", "H -0.475 2.017 0.777", "H 3.831 2.242 -1.403", "H 2.907 3.231 0.576", "H 1.832 3.538 -1.532", "H 3.846 -1.342 0.569", "H 2.151 -1.293 2.255", "H 3.648 0.548 2.023", "H 0.184 -5.130 -0.443", "H 1.057 -3.141 0.649", "H 1.022 -3.269 -1.804", "H -2.540 1.688 -0.258", "H -1.940 -2.394 0.999", "H -1.604 -1.438 -1.560", "H -2.774 0.320 0.553", "H -2.436 0.228 -1.055", "H -1.263 3.399 -0.898", "H -2.009 3.767 0.410", "H -0.728 -0.196 -1.785", "H -0.503 0.643 1.537"], "saddle 3": ["O 0.372 1.086 1.076", "Ge 1.832 0.050 0.020", "Si 3.022 -0.627 2.034", "Si 3.063 2.115 -0.439", "Si 0.415 -2.013 -1.728", "O -0.116 -1.656 -0.144", "O -1.383 -2.512 0.220", "Cl -1.741 -0.539 2.647", "O -3.202 0.694 0.308", "O -1.322 2.248 -0.669", "O -3.408 -1.337 -1.145", "H -0.220 1.575 0.443", "H 4.386 -1.101 1.657", "H 2.346 -1.769 2.715", "H 3.194 0.443 3.059", "H 4.376 1.770 -1.059", "H 3.347 2.968 0.753", "H 2.341 2.979 -1.418", "H -0.538 -3.078 -2.148", "H 1.771 -2.601 -1.814", "H 0.255 -0.900 -2.692", "H -2.532 1.327 -0.105", "H -1.563 -2.043 1.073", "H -2.669 -1.870 -0.746", "H -2.763 0.317 1.136", "H -3.322 -0.122 -0.354", "H -1.083 2.070 -1.594", "H -1.459 3.209 -0.611", "H -3.158 -1.180 -2.069", "H -0.240 0.497 1.596"], "the products' complex": ["O -1.324 -0.260 0.771", "Ge -1.138 -1.042 -0.865", "Si -2.220 0.252 -2.579", "Si -1.560 -3.374 -0.448", "Si 1.979 -1.812 -1.123", "O 0.658 -0.828 -1.228", "O 1.966 1.624 1.673", "Cl -1.637 2.789 0.231", "O 1.218 1.844 -0.757", "O 0.786 -0.510 2.434", "O 0.302 3.350 2.616", "H -0.006 -0.507 1.831", "H -2.399 -0.641 -3.752", "H -1.352 1.393 -2.948", "H -3.543 0.714 -2.098", "H -3.028 -3.581 -0.453", "H -0.995 -3.738 0.874", "H -0.928 -4.179 -1.521", "H 2.389 -2.269 -2.474", "H 3.089 -1.046 -0.507", "H 1.665 -2.997 -0.285", "H 1.044 0.914 -1.032", "H 1.385 2.345 2.111", "H 0.602 4.273 2.598", "H 1.738 1.697 0.664", "H 0.321 2.216 -0.585", "H 1.567 0.726 1.987", "H 1.239 -1.353 2.283", "H -0.375 3.280 1.897", "H -1.445 0.719 0.687"], "saddle 4": ["O 0.431 1.438 0.954", "Ge 1.727 0.078 0.167", "Si 2.576 -0.760 2.278", "Si 3.364 1.764 -0.466", "Si 0.564 -1.232 -1.949", "O -0.114 -1.780 -0.454", "O -1.232 -2.868 -0.616", "Cl -1.304 0.240 3.071", "O -3.052 0.689 0.678", "O -1.431 2.106 -0.853", "O -3.520 -1.480 -0.453", "H -0.211 1.759 0.261", "H 3.948 -1.292 2.043", "H 1.748 -1.874 2.811", "H 2.664 0.296 3.324", "H 3.762 2.646 0.667", "H 2.828 2.637 -1.547", "H 4.592 1.101 -0.987", "H -0.231 -2.187 -2.815", "H 1.960 -1.560 -2.353", "H 0.166 0.099 -2.484", "H -2.487 1.239 0.051", "H -1.127 -3.131 -1.553", "H -4.158 -2.016 0.045", "H -2.493 0.520 1.506", "H -3.250 -0.245 0.213", "H -1.238 1.740 -1.733", "H -1.659 3.040 -0.996", "H -2.685 -2.024 -0.504", "H -0.137 1.056 1.693"], "intermediate 3": ["O -1.554 -0.049 -1.478", "Ge -0.382 -0.464 0.154", "Si -1.192 1.420 1.392", "Si -1.429 -2.543 0.743", "Si 1.687 -0.715 -1.035", "O 2.709 1.277 2.017", "O 2.570 2.180 3.125", "Cl 1.610 2.830 -0.364", "O -1.483 -2.018 -3.232", "O -0.611 2.179 -2.472", "O 1.060 -0.949 2.144", "H -1.251 0.808 -1.921", "H -1.672 2.483 0.481", "H -0.187 1.943 2.341", "H -2.353 0.916 2.176", "H -0.488 -3.668 0.509", "H -2.651 -2.751 -0.076", "H -1.802 -2.514 2.180", "H 2.855 -0.288 -0.234", "H 1.819 -2.170 -1.321", "H 1.628 0.011 -2.324", "H 2.356 1.804 1.239", "H 1.663 2.005 3.439", "H 0.605 -1.008 2.999", "H -1.901 -2.814 -2.866", "H -0.566 -2.283 -3.413", "H 0.086 2.429 -1.816", "H -1.256 2.904 -2.440", "H 1.673 -0.180 2.224", "H -1.544 -0.774 -2.174"]}, "run_times": ["search by a learned potential (OrbMol-v2) plus a model of solvation, 4 runs (30 atoms): 284 to 758 s each on 32 vCPUs (AMD EPYC).", "convergence of saddles, with the descents to their ends, by B3LYP-D4 in C-PCM water, in PySCF, 9 runs (30 atoms): 417 to 3,970 s each on 16 vCPUs (AMD EPYC, Intel Xeon).", "relaxation of the lowest candidates by B3LYP-D4 in C-PCM water, in PySCF, 5 runs (30 atoms): 490 to 788 s each on 16 vCPUs (AMD EPYC, Intel Xeon).", "vibrations by B3LYP-D4 in C-PCM water, in PySCF, 10 runs (30 atoms): 593 to 2,189 s each on 32 vCPUs (AMD EPYC, Intel Xeon).", "def2-TZVPD single points in PySCF, in four functionals in SMD water, and in ωB97M-V also in C-PCM and a vacuum, 11 runs (30 atoms): 570 to 1,105 s each on 8 vCPUs (AMD EPYC, Intel Xeon).", "search by a learned potential (OrbMol-v2) plus a model of solvation, 5 runs (15 to 16 atoms): 30 to 351 s each on 16 vCPUs (AMD EPYC, Intel Xeon).", "relaxation of the lowest candidates by B3LYP-D4 in C-PCM water, in PySCF, 5 runs (3 to 15 atoms): 17 to 277 s each on 4 vCPUs (AMD EPYC, Intel Xeon).", "vibrations by B3LYP-D4 in C-PCM water, in PySCF, 2 runs (15 to 16 atoms): 193 to 218 s each on 16 vCPUs (AMD EPYC).", "vibrations by B3LYP-D4 in C-PCM water, in PySCF, 4 runs (3 to 15 atoms): 7 to 371 s each on 4 vCPUs (AMD EPYC, Intel Xeon).", "def2-TZVPD single points in PySCF, in four functionals in SMD water, and in ωB97M-V also in C-PCM and a vacuum, 6 runs (3 to 16 atoms): 18 to 251 s each on 4 vCPUs (AMD EPYC, Intel Xeon).", "search by a learned potential (OrbMol-v2) plus a model of solvation, 2 runs (3 to 4 atoms): 10 to 60 s each on 4 vCPUs (AMD EPYC).", "relaxation of the lowest candidates by B3LYP-D4 in C-PCM water, in PySCF (16 atoms): 183 s on 8 vCPUs (AMD EPYC)."]}